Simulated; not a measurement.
{"formula": "RbFeMo2O8", "space_group": "P-3m1", "property": "a calculation that gave no result", "of": "the electronic and static permittivities, Born charges and optical vibrations at Γ", "method": {"name": "the dielectric response, starting from the crystal as relaxed in HSE06+D3", "program": "our DFT code", "in_general": "Perturbation theory gives the electronic permittivity and, except in most magnets, the Born charges. Where it can't take the ground state's functional, another stands in. Harmonic vibrations give the ions' part. Against measurements, r²SCAN's electronic permittivity was typically 5% off (HSE06's 2%), at worst 31% high or 66% low, and the top frequency 3%. Across 120 crystals, r²SCAN's static permittivity was typically 4% off below 20, and 21% above. Our DFT code gives the electrons' response and force constants. A repeat uses VASP. Our own scripts take slopes where runs give only forces or Berry phases, impose symmetry and sum rules, find the modes, and apply Gonze and Lee's formulas."}, "notes": ["Its times may leave out other runs that it had begun."], "structure": {"cell": {"a": 5.665, "c": 7.354}, "sites": [["Rb", "1a", 0, 0, 0], ["Fe", "1b", 0, 0, 0.5], ["Mo", "2d", "1/3", "2/3", 0.2648], ["O", "2d", "1/3", "2/3", 0.0327], ["O", "6i", 0.1626, 0.8374, 0.34]], "relaxed_in": "HSE06+D3", "starting_structure": "a calculated one from the Materials Project"}, "notes_on_the_results": {"notes": ["The electrons settled in another magnetic state."]}, "run_times": {"this_calculation": ["Our DFT code, HSE06 single point (24 atoms, 16 k-points, spin-polarised): 77 s on 16 vCPUs (Intel Xeon).", "Our DFT code, HSE06 DFPT permittivity and Born charges with their ground state (24 atoms, 16 k-points, spin-polarised): 28 min on 32 vCPUs (AMD EPYC).", "Together these used 15 vCPU-hours."]}}